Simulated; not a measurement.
{"formula": "SOCl2", "space_group": "P2_1/c", "property": "refractive index and optical absorption", "method": {"name": "r²SCAN+rVV10 by independent particles, moved to HSE06's gap, without excitons, local fields, phonons or spin–orbit coupling", "program": "dft", "known_error": "In our tests on three crystals of molecules or rare-gas atoms the refractive index was 6 to 9% too high, partly because their relaxed cells are denser than the measured ones."}, "notes": ["Local fields, which are strong in a molecule or a molecular ion, would lower the index most along its bonds, and can halve the birefringence.", "The onsets rest on HSE06's gap, which is too narrow in such crystals, and leave out excitons, which lower a real edge and so take back much of that error, or reverse it. In our two tests, that gap lay 0.3 and 0.4 eV above the measured edge of absorption.", "Coordinates of k are in the reciprocal axes of the conventional cell.", "The remaining notes are on the crystal's structure and ground state.", "In a crystal of molecules, the gap in r²SCAN+rVV10 was typically 35 to 45% narrower than by G₀W₀ in our tests."], "structure": {"cell": {"a": 8.696, "b": 5.747, "c": 7.446, "beta": 100.2}, "sites": [["S", "4e", 0.1621, 0.0576, 0.2582], ["Cl", "4e", 0.2532, 0.7345, 0.9108], ["Cl", "4e", 0.3761, 0.2075, 0.2329], ["O", "4e", 0.0908, 0.2044, 0.3782]], "relaxed_in": "r²SCAN+rVV10", "starting_structure": "a calculated one from the Materials Project"}, "values": {"refractive_index_at_long_wavelengths": 1.85, "electronic_permittivity": 3.42, "refractive_index_at_589_nm": 1.9, "refractive_index_at_589_nm_by_polarisation": {"at 23° from c": 1.7, "along b": 1.98, "at 13° from a": 2.0}, "birefringence_at_long_wavelengths": 0.265, "birefringence_at_589_nm": 0.295, "abbe_number": 24, "onset_of_direct_absorption_at_1_per_μm_eV": 4.85, "onset_above_band_gap_eV": 0.0, "onset_of_direct_absorption_at_10_per_μm_eV": 4.9, "direct_absorption_at_589_nm_per_μm": 0, "efficiency_of_an_ideal_solar_cell_0.5_μm_thick_by_direct_absorption_percent": 0.0}, "ground_state": {"method": "r²SCAN+rVV10", "program": "dft", "energy_above_hull_meV_per_atom": 0, "magnetic_order": "none"}, "notes_on_the_results": {"notes": ["Every transition is moved up by 0.97 eV, which makes the least direct gap 4.85 eV, as in HSE06. That is also its band gap.", "The transition across r²SCAN+rVV10's least direct gap, at a point near k = (0.06, 0.26, −0.12), is weak: its Kane energy 2|p|²/m is 0.26 eV, as a mean over polarisations. The first transition at that point whose mean Kane energy is 1 eV or more lies 0.90 eV higher. But absorption is strong just above that gap, so the transition across the least direct gap doesn't describe the edge.", "The polarisations' onsets lie close together: their spread, from where one reaches 1 per μm to where all do, is 0.03 eV.", "Up to 12 eV, the mean ε₂, smoothed by 0.1 eV, has peaks of 6.4 at 5.8 eV, 3.3 at 7.1 eV and 4.3 at 11.0 eV."]}, "run_times": {"this_property": ["HSE06 single point with band energies (16 atoms, 18 k-points, bands at 10 k-points): 17 s on 16 vCPUs (AMD EPYC).", "r²SCAN+rVV10 single point with independent-particle optics (16 atoms, 48 k-points, 24-point k-mesh for the optics, 121 bands, k·p interpolation between the k-points): 41 s on 4 vCPUs (AMD EPYC).", "r²SCAN+rVV10 single point with independent-particle optics (16 atoms, 48 k-points, 1 k-point for the optics, 35 empty bands): 26 s on 4 vCPUs (AMD EPYC).", "Together these used 9.0 vCPU-minutes."]}}